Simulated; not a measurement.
{"formula": "Ti3Ir4Zn", "space_group": "Pmma", "property": "plasma frequency and Fermi velocity", "method": {"name": "r²SCAN", "program": "The DFT code and BoltzTraP2 26.3.1", "known_error": "In our tests on 28 metals, its plasma frequencies missed the measured ones by 13% in the median and were mostly too high, most of all in the magnets Fe and FeSn, at 1.7 and 2.6 times the measured."}, "notes": ["BoltzTraP2 interpolated the bands from 2728 irreducible k-points. The sums over the Fermi surface are at 300 K, without spin–orbit coupling. The plasma frequency is Drude's, unscreened. All electrons are taken to have one mean free path λ, which isn't calculated. Correlations that make electrons heavier are left out."], "structure": {"cell": {"a": 8.871, "b": 5.883, "c": 4.46}, "sites": [["Ti", "2a", 0, 0, 0], ["Ti", "2e", 0.25, 0, 0.4573], ["Ti", "2f", 0.25, 0.5, 0.4413], ["Ir", "4h", 0, 0.2471, 0.5], ["Ir", "4k", 0.25, 0.2506, 0.9441], ["Zn", "2b", 0, 0.5, 0]], "relaxed_in": "r²SCAN", "starting_structure": "a calculated one from the Alexandria database"}, "values": {"plasma_frequency_eV": 3.56, "rms_fermi_velocity_1e5_m_per_s": 3.05, "resistivity_times_mean_free_path_1e-16_ohm_m2": 12.7, "lowest_plasma_frequency_eV": 1.94, "highest_plasma_frequency_eV": 4.16, "resistivity_times_mean_free_path_along_best_axis_1e-16_ohm_m2": 9.54, "resistivity_times_mean_free_path_along_worst_axis_1e-16_ohm_m2": 34.9}, "ground_state": {"method": "r²SCAN", "program": "dft", "energy_above_hull_meV_per_atom": 57, "magnetic_order": "none"}, "notes_on_the_results": {"notes": ["The plasma frequency is 4.16 eV along c, 4.12 along a and 1.94 along b, with a root mean square of 3.56. On their own k-mesh, these sums have 0.76 states per eV and atom at the Fermi level.", "The resistivity times λ is 9.54 × 10⁻¹⁶ Ω m² along c, 9.75 along a and 34.9 along b, with a harmonic mean of 12.7."]}, "run_times": {"this_property": ["r²SCAN single point with band energies, 13 runs (16 atoms, 210 k-points): from 11 s (bands at 69 k-points) to 44 s (bands at 682 k-points) on 16 vCPUs, summing to 6.4 min.", "BoltzTraP2, band interpolation and Boltzmann transport, 5 runs (16 atoms): from 3 s (12 bands, 69 irreducible k-points) to 73 s (12 bands, 2,728 irreducible k-points) on 4 vCPUs (AMD EPYC), summing to 93 s.", "Together these used 1.8 vCPU-hours."]}}